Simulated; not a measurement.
{"film": "Ru", "face": "Ru(0001)", "precursor": "RuO4", "co_reactants": ["NH3", "H2"], "about": "A calculated cycle of thermal atomic layer deposition (ALD), in growth on one face of the film itself, so it says nothing of nucleation on another material. Its values are calculated, and use a measurement only where they say so. The precursor and the process may never have been tried, and volatility wasn't calculated. * marks an adsorbed species, (g) a gas and (s) a solid. Formulas show which atoms are joined, and no multiple bonds.", "caveat": "In rev-vdW-DF2's tests of this slab with Cl, CO and an adatom, a finer k-mesh than the energies' moved an energy of adsorption by up to 0.01 eV (0.5%), a wider cell (where the site was the same) by 0.01 eV (0.6%), and more held layers by 0.07 eV (3.3%), where the percentages are of those energies' mean size.", "series": ["Thermal ALD on Ru(0001) with NH3 and then H2, in which the metal's precursor changes", "Thermal ALD on Ru(0001) from RuO4, in which the co-reactant changes", "Thermal ALD from RuO4 and NH3 and then H2, in which the film or its face changes"], "conditions": "RuO4 at 10 Pa for 2 s, then NH3 at 100 Pa for 10 s, then H2 at 100 Pa for 10 s, each followed by 5 s in vacuum.", "method": {"slab": "The slab was cut from the crystal at rev-vdW-DF2's lattice (a = 2.711, c = 4.276 Å), and is 6.4 Å thick, with its lowest 50% of atoms held.", "dft": "Plane-wave PAW DFT in our DFT code. Each adsorbed fragment and each step was calculated alone on a slab about 11 to 14 Å wide. Learned potentials proposed poses and paths, and rev-vdW-DF2 gave the structures and the adsorbates' harmonic vibrations. r²SCAN+rVV10, optB88-vdW and RPBE are single points on those. optB88-vdW is close kin to rev-vdW-DF2, so their agreement shows little. RPBE has no dispersion, and can leave a molecule unbound on those structures, which acts as a false barrier to its landing, so its kinetics means little for bulky precursors.", "network": "The steps were listed by rule: the loss of each ligand, the scissions of small fragments, chosen transfers of H and of ligands, and the ways to volatile products. A step outside that list may be faster. A metal complex or silane that any of our cycles doses is taken only in the pose in which it lands, even where a step makes it on the face. Some have a form that is lower by 0.2 to about 2 eV, so such a step can be far too slow.", "rates": "Harmonic transition-state theory, on the adsorbates' own modes less a saddle's lowest, with those under 50 cm⁻¹ raised to that, and ideal gases with their full entropy. There's no tunnelling, and equivalent paths count once. Diffusion and a molecule's landing in its adsorbed state are assumed to have no barrier. An atom joins or leaves a solid, with no barrier, as a bare adatom. On a flat face a lone one usually lies well above the solid, so the last ligand may leave more easily at a real step or island. A metal atom can also do so with one of the face's O, as at a kink, and in a further run with one halogen. Either can give etching, which may or may not be real. Where DFT's layers of a compound film's own elements, or of Al or Zn, gather into islands, atoms also pass straight between those and the solids, which can speed etching as well as growth, though a step's values are a lone adatom's. Other atoms first have to leave theirs.", "simulation": "Our own mean-field rate equations, with 15 sites a nm² and nothing fitted to measurements, ran from the clean face for up to 100 cycles. Residues can go on building up for thousands, so even a growth that isn't marked as still changing may later fall, or stop. By-products never return, one with a metal, Si or B but no C or H leaves no faster than its vapour pressure in that functional allows (where it isn't also a reactant, and the calculated solids and 100 Pa of O2 can make it up; RPBE's is often many powers of ten above the others', and can give false etching), and the face keeps its structure. In a cycle, residues stay on top and block the face, and a solid that their chemical potentials favour is only noted. The precursor was also run by itself, on the steps that all its cycles on this face share, and once more with its metal's carbides, nitrides, oxides and phosphides free to grow and one atomic layer of the film within reach. Any carbon of its own can also become graphite, with no barrier, in a third such run, and in no other. In those three its own O, and its N except on a nitride, are crowded as its other fragments are. No other solid has a surface of its own, so the model can miss the growth of an oxide that ends a real window. The cycles ended sooner only where they repeated exactly, or were very slow to integrate. Any others are marked as still changing if their deposit varied by over 5% plus 0.005 atoms a nm² in the last 30, unless they swing. A swing's mean can depend on the time steps. Bare foreign adatoms that are under 1e-20 a site name no solid, unless the face also holds islands of them, or bare carbon chains.", "crowding": "A fragment's binding weakens as in DFT's layers of it, or of one with the same two or more atoms other than H, and steeply beyond the densest, which a small cell can make too sharp for a large ligand. Any other, and NH3, is raised by the layer's spreading pressure times its van der Waals footprint, and if it's volatile by at most its binding. Any attraction in DFT's layers is left out, unless single atoms gather into islands. A gas with a calculated vapour pressure counts as volatile above 1e-4 Pa, a sharp switch that can itself start or stop the growth. Only this cycle's own layers lend their curves, so another cycle on this face may crowd the same fragment differently. A molecule that may lie on top of the layer takes almost no room, so one that evaporates slowly can pile up past a layer. A metal complex's saddle is raised as its reactants are, and any other by the mean of its two sides. There are no hydrogen bonds between unlike species, so NH3 and H2O are hindered too much. In 5678 of our rev-vdW-DF2 calculations of a fragment or a saddle in a layer of another, made after this rule was chosen, the mean rise was 0.52 eV, and 0.80 eV by this rule, whose mean error was 0.50 eV (77% of the rises' mean size). 40% of those layers were of O, CO, Cl or F, and 75% on pure metals. A full layer can jam, since a step's products need their whole size in it, which can give a false lack of growth. Growth can be very sensitive to those sizes: making one residue 7% smaller cut one cycle's a hundredfold, and giving fragments that differ only in H their own sizes, in place of one, moved some onsets by over 200 K, in several functionals alike. The model also assumes that H crowds only H, that bare metal atoms crowd only each other, that a co-reactant's own O, N, halogen, Si, B, Al or Zn species crowd only each other (but for O beside a halide or oxide precursor), and that all the rest crowd each other. In DFT's layers those groups do crowd each other. The assumption stands in for a real layer's defects and for reactions on top of it, so the groups' amounts can add up to more than a real face holds. One further run has a single group."}, "checks_against_measurements": ["This model missed our pass mark against published processes (70% of each outcome right, and temperatures within 50 K, better than guessing their median and 75% in order). So did an earlier version, whose cases guided its changes. It ran at its own doses, on flat faces, and is fitted to no case, but wasn't built blind to any. Growth counted, self-limited or not, at any temperature that the paper tried, unless one foreign solid stayed favoured. The figures are rev-vdW-DF2's. Its new cases are too few for a pass. Of 6 processes that grew the metal, it grew it in 3, but all of those are just old cases with one more dose. In 6 that grew an oxide or a nitride, it grew no metal, but nothing else either. For 7 precursors, its temperatures of decomposition were a mean 219 K from the published ones (42% of the absolute temperature; +162 K with its sign), or 120 K (23%; +40 K) if their carbon can become graphite, against 85 K for guessing their median. Many of the published ones are only upper bounds, and one is disputed. On the old cases, which are no test of the changes, it grew the metal in 19 of the 24 that did (RPBE in 4, and rev-vdW-DF2 in 2 if every adsorbate crowds every other), and wrongly in 3 of the 11 that didn't. It was off by 78 K (16%; +58 K) in 18 lowest reported temperatures of growth, against 47 K for guessing, and by 267 K (50%; +255 K) in 8 of decomposition, or 126 K (24%; +37 K) with graphite, against 86 K. Temperatures outside 50 to 650 °C count as those ends, and without graphite 9 of the 15 precursors didn't decompose below 650 °C. Most of the processes that grew the metal burn the ligands of Ru, Rh or Ir, and none confirms the model's growth from a chloride, or of a silicide or an aluminide.", "Against the tabulated enthalpies of 26 whole reactions of 12 precursors (halides, carbonyls and RuO₄), for each molecule of precursor, the mean absolute error was 1.57 eV (47% of the mean size) in rev-vdW-DF2, 1.59 (47%) in r²SCAN+rVV10, 1.94 (57%) in optB88-vdW and 1.76 (52%) in RPBE. Every one was too far uphill in every method, so the methods' spread doesn't show this error. VASP repeated three of them in all but RPBE, and was a further 0.05 to 0.36 eV uphill (2% to 13% of the error). In rev-vdW-DF2, 93 differences between them of over 0.3 eV (5.1 on average) were 15% off, and 95% had the right sign. So rev-vdW-DF2 missed our pass mark (0.5 eV and 15%). For 3 that burn two precursors' ligands, the mean absolute error was 5.53 eV (8.9% of the mean size) in rev-vdW-DF2, 4.46 (7.1%) in r²SCAN+rVV10, 5.67 (9.1%) in optB88-vdW and 4.88 (7.8%) in RPBE. So rev-vdW-DF2 missed our pass mark (the same).", "Against 15 barriers of small molecules on Ru, Rh, Ir and NiAl, derived from measurements (three are those of functionals that match molecular beams, one of them RPBE), the mean absolute error was 0.41 eV (46% of the mean size) in rev-vdW-DF2, 0.50 (55%) in r²SCAN+rVV10, 0.35 (39%) in optB88-vdW and 0.16 (18%) in RPBE. On average rev-vdW-DF2 put the 7 from the gas 0.56 eV (77%) too low, the 5 splittings on the surface 0.29 eV (31%) too low and the 3 recombinations 0.28 eV (22%) too high. In rev-vdW-DF2, 29 differences between them of over 0.2 eV (0.87 on average) were 58% off, and 86% had the right sign. So rev-vdW-DF2 missed our pass mark (0.2 eV and 25%, with differences under 50% off and 85% right in sign). RPBE met it. Trends between faces are barely tested. No measured case had a halogen, a precursor or a large ligand, or was on Mo or a silicide.", "Against 9 binding energies of H, O and small molecules on Ru, Rh and Ir, derived from measurements, the mean absolute error was 0.33 eV (29% of the mean size) in rev-vdW-DF2, 0.49 (43%) in r²SCAN+rVV10, 0.33 (29%) in optB88-vdW and 0.29 (25%) in RPBE. In rev-vdW-DF2, all of them were too strong. RPBE's error is mostly that of NH₃ and two alkanes, which it binds too weakly or not at all. In rev-vdW-DF2, 7 differences between them of over 0.2 eV (0.61 on average) were 25% off, and 100% had the right sign. So rev-vdW-DF2 missed our pass mark (0.2 eV and 25%, with differences under 50% off and 85% right in sign). Trends between faces are barely tested. No measured case had a halogen, a precursor or a large ligand, or was on Mo or a compound."], "this_network": {"fragments": 25, "steps": {"with a saddle": 40, "with no saddle on their lowest proposed path": 1}, "layers": 8}, "how_steps_are_given": "Each functional's list is the reaction energy and the barrier (electronic, in eV), and log10 of the rate constant per second at 200, 300 and 400 °C. All are for the bare face, and count from reactants that lie apart, so crowding changes them. A rate is the constant times each reactant's coverage, and a landing's is for one site at its dose's pressure. The bonds and the prefactor are rev-vdW-DF2's, and the prefactor goes with the electronic barrier at 300 °C. The lists of fastest steps rank only scissions, chosen transfers and desorption, and not additions or most other reverse steps, which may be faster.", "cycle": {"simulation": "rev-vdW-DF2's at 275 °C", "outcome": "self-limited growth", "its last cycle's balance for each Ru atom, to two figures, without traces but with side reactions, which an endless supply of gas can make huge": "RuO4(g) + 4 H2(g) → Ru(s) + 4 H2O(g)", "route": "One closed route along that cycle's net flows, for one unit of Ru. Others run beside it, so its net reaction needn't be the balance. On balance this route takes up no NH3.", "net": {"reaction": "RuO4(g) + 4 H2(g) → Ru(s) + 4 H2O(g)", "electronic energy, and free energy at 200, 300 and 400 °C with each gas at 1 bar, in eV": {"rev-vdW-DF2": [-6.41, -5.45, -5.4, -5.34], "r²SCAN+rVV10": [-7.19, -6.22, -6.18, -6.12], "optB88-vdW": [-6.09, -5.13, -5.08, -5.02], "RPBE": [-5.98, -5.02, -4.97, -4.91]}, "agreement": "The functionals agree on the sign at 300 °C, where they differ by up to 1.21 eV, or 22% of its mean size.", "by_other_methods": {"about": "Enthalpy at 298 K, partly from measurement. The gases and the solid's free atoms are in each method, in Gaussians, with rev-vdW-DF2's vibrations. The atoms condense by their elements' measured enthalpies of sublimation (CRC Handbook, 2000), and a compound forms from its elements in rev-vdW-DF2. It has no spin–orbit coupling, whose lowering of a heavy atom would put deposition further downhill. No rate or simulation uses it. Against the tabulated enthalpies of 12 reductions of gaseous halides and oxides by H₂, the mean absolute error was 0.46 eV (20% of the mean size) in ωB97M-V, 0.55 (23%) in ωB97M(2) and 0.35 (15%) in CCSD(T). So ωB97M-V missed our pass mark (0.5 eV and 15%). On the 26 reactions by which the slabs' methods were checked, the mean absolute error was 0.72 eV (21% of the mean size) in ωB97M-V, 0.85 (25%) in ωB97M(2) and 0.32 (9.4%) in CCSD(T). On the 3 that burn ligands, the mean absolute error was 1.68 eV (2.7% of the mean size) in ωB97M-V, 1.68 (2.7%) in ωB97M(2) and 0.32 (2.1%) in CCSD(T) (on the 1 that gave a value). No scored case had Rh or Ir.", "enthalpy_at_25_°C_eV": {"CCSD(T)": -7.99, "ωB97M-V": -9.75, "ωB97M(2)": -7.31}}}, "doses": [{"dose": "RuO4", "sum": "RuO4(g) → Ru(s) + 4 O*", "steps": [{"step": "RuO4(g) → RuO4*", "rev-vdW-DF2": [-4.7, 0.0, 3.8, 3.8, 3.7], "r²SCAN+rVV10": [-5.44, 0.0, 3.8, 3.8, 3.7], "optB88-vdW": [-4.7, 0.0, 3.8, 3.8, 3.7], "RPBE": [-2.85, 0.0, 3.8, 3.8, 3.7]}, {"step": "RuO4* → RuO3* + O*, with no saddle by assumption", "note": "Many starts of RuO4* fell apart as they relaxed on the learned potential PET-MAD, so the simulation lets it split and rejoin with no saddle, beside any path that has one. DFT didn't test that.", "reaction_energy_eV": {"rev-vdW-DF2": -1.22, "r²SCAN+rVV10": -1.35, "optB88-vdW": -1.2, "RPBE": -1.35}}, {"step": "RuO3* → RuO2* + O*", "rev-vdW-DF2": [-0.76, 0.35, 9.2, 9.8, 10.3], "r²SCAN+rVV10": [-0.84, 0.37, 9.0, 9.7, 10.1], "optB88-vdW": [-0.76, 0.34, 9.2, 9.9, 10.3], "RPBE": [-0.4, 0.48, 7.8, 8.7, 9.3], "bonds_at_the_saddle": "Ru–O 2.14 Å", "log10_prefactor": 12.9}, {"step": "RuO2* → RuO* + O*", "rev-vdW-DF2": [-0.41, 0.2, 10.8, 11.2, 11.4], "r²SCAN+rVV10": [-0.41, 0.19, 10.9, 11.3, 11.5], "optB88-vdW": [-0.41, 0.2, 10.8, 11.2, 11.5], "RPBE": [-0.72, 0.21, 10.7, 11.1, 11.4], "bonds_at_the_saddle": "Ru–O 2.40 Å", "log10_prefactor": 13.0}, {"step": "RuO* → Ru(s) + O*, as at a kink, with no saddle by assumption", "reaction_energy_eV": {"rev-vdW-DF2": -1.85, "r²SCAN+rVV10": -2.03, "optB88-vdW": -1.77, "RPBE": -1.39}}]}, {"dose": "H2", "sum": "4 H2(g) + 4 O* → 4 H2O(g)", "steps": [{"step": "H2(g) → H2*", "times": "4", "rev-vdW-DF2": [-0.52, 0.0, 5.8, 5.7, 5.7], "r²SCAN+rVV10": [-0.69, 0.0, 5.8, 5.7, 5.7], "optB88-vdW": [-0.44, 0.0, 5.8, 5.7, 5.7], "RPBE": [-0.28, 0.0, 5.8, 5.7, 5.7]}, {"step": "H2* → 2 H*, with no saddle by assumption", "times": "4", "note": "Many starts of H2* fell apart as they relaxed on the learned potential PET-MAD, so the simulation lets it split and rejoin with no saddle, beside any path that has one. DFT didn't test that.", "reaction_energy_eV": {"rev-vdW-DF2": -0.71, "r²SCAN+rVV10": -0.77, "optB88-vdW": -0.67, "RPBE": -0.66}}, {"step": "H* + O* → OH*", "times": "8", "rev-vdW-DF2": [0.73, 1.64, -3.7, -0.7, 1.5], "r²SCAN+rVV10": [0.81, 1.77, -5.1, -1.8, 0.5], "optB88-vdW": [0.7, 1.64, -3.7, -0.7, 1.5], "RPBE": [0.67, 1.62, -3.5, -0.5, 1.6], "bonds_at_the_saddle": "O–H 1.33 Å", "log10_prefactor": 13.8}, {"step": "2 OH* → H2O* + O*", "times": "4", "rev-vdW-DF2": [-0.2, 0.33, 9.9, 10.3, 10.6], "r²SCAN+rVV10": [-0.18, 0.43, 8.9, 9.5, 10.0], "optB88-vdW": [-0.21, 0.33, 9.9, 10.4, 10.7], "RPBE": [-0.39, 0.18, 11.5, 11.7, 11.8], "bonds_at_the_saddle": "O–H 1.30 Å, H–O 1.16 Å", "log10_prefactor": 13.3}, {"step": "H2O* → H2O(g)", "times": "4", "rev-vdW-DF2": [0.61, 0.61, 9.0, 9.9, 10.6], "r²SCAN+rVV10": [0.74, 0.74, 7.6, 8.8, 9.6], "optB88-vdW": [0.61, 0.61, 9.0, 10.0, 10.6], "RPBE": [0.17, 0.17, 13.0, 13.1, 13.1], "log10_prefactor": 15.3}]}]}, "competing_reactions": {"fastest_steps_of_each_reactant_and_ligand": {"RuO4*": [{"step": "RuO4* → RuO3* + O*, with no saddle by assumption", "values": "as above"}, {"step": "RuO4* → RuO3* + O*", "note": "In DFT further bonds parted beyond its top.", "rev-vdW-DF2": [-1.22, 0.13, 10.3, 10.6, 10.7], "r²SCAN+rVV10": [-1.35, 0.08, 10.8, 11.0, 11.1], "optB88-vdW": [-1.2, 0.14, 10.1, 10.4, 10.6], "RPBE": [-1.35, 0.22, 9.3, 9.7, 10.0], "bonds_at_the_saddle": "Ru–O 2.11 Å", "log10_prefactor": 11.7}, {"step": "RuO4* → RuO4(g)", "rev-vdW-DF2": [4.7, 4.7, -33.4, -24.8, -18.8], "r²SCAN+rVV10": [5.44, 5.44, -41.3, -31.3, -24.3], "optB88-vdW": [4.7, 4.7, -33.4, -24.8, -18.8], "RPBE": [2.85, 2.85, -13.8, -8.6, -5.0], "log10_prefactor": 16.5}], "NH3*": [{"step": "NH3* → NH3(g)", "rev-vdW-DF2": [1.19, 1.19, 3.7, 5.6, 7.0], "r²SCAN+rVV10": [1.3, 1.3, 2.4, 4.6, 6.1], "optB88-vdW": [1.17, 1.17, 3.9, 5.8, 7.2], "RPBE": [0.64, 0.64, 9.5, 10.4, 11.1], "log10_prefactor": 16.1}, {"step": "NH3* + O* → NH2* + OH*", "rev-vdW-DF2": [0.55, 1.15, 1.0, 3.0, 4.4], "r²SCAN+rVV10": [0.57, 1.22, 0.3, 2.4, 3.9], "optB88-vdW": [0.58, 1.14, 1.1, 3.1, 4.5], "RPBE": [0.66, 1.13, 1.2, 3.2, 4.6], "bonds_at_the_saddle": "N–H 2.07 Å, H–O 0.99 Å", "log10_prefactor": 13.1}, {"step": "NH3* → NH2* + H*", "rev-vdW-DF2": [-0.18, 1.21, 1.0, 3.0, 4.4], "r²SCAN+rVV10": [-0.24, 1.24, 0.7, 2.8, 4.2], "optB88-vdW": [-0.12, 1.27, 0.4, 2.5, 3.9], "RPBE": [-0.01, 1.36, -0.6, 1.7, 3.2], "bonds_at_the_saddle": "N–H 1.42 Å", "log10_prefactor": 13.7}], "H2*": [{"step": "H2* → 2 H*", "rev-vdW-DF2": [-0.71, 0.04, 13.0, 13.1, 13.1], "r²SCAN+rVV10": [-0.77, 0.02, 13.0, 13.1, 13.1], "optB88-vdW": [-0.67, 0.05, 13.0, 13.1, 13.1], "RPBE": [-0.66, 0.04, 13.0, 13.1, 13.1], "bonds_at_the_saddle": "H–H 1.18 Å", "log10_prefactor": 13.4}, {"step": "H2* → H2(g)", "rev-vdW-DF2": [0.52, 0.52, 9.1, 9.9, 10.5], "r²SCAN+rVV10": [0.69, 0.69, 7.3, 8.5, 9.3], "optB88-vdW": [0.44, 0.44, 9.9, 10.6, 11.1], "RPBE": [0.28, 0.28, 11.6, 12.0, 12.3], "log10_prefactor": 14.5}, {"step": "H2* + O* → OH* + H*", "rev-vdW-DF2": [0.02, 1.13, 1.0, 3.0, 4.4], "r²SCAN+rVV10": [0.04, 1.28, -0.6, 1.7, 3.3], "optB88-vdW": [0.03, 1.12, 1.1, 3.1, 4.5], "RPBE": [0.01, 1.08, 1.5, 3.4, 4.8], "bonds_at_the_saddle": "H–H 1.00 Å, H–O 1.37 Å", "log10_prefactor": 13.0}]}, "the_precursor_alone": {"about": "One dose and purge of the precursor on the clean face at 400 °C, in rev-vdW-DF2's simulation.", "gases_given_off_less_taken_up_per_nm2": {"RuO4(g)": -3.5, "RuO3(g)": 0.018}, "left_on_each_nm2": {"O*": 14}, "one_of_its_routes": "RuO4(g) → Ru(s) + 4 O*", "steps": [{"step": "RuO4(g) → RuO4*", "values": "as above"}, {"step": "RuO4* → RuO3* + O*, with no saddle by assumption", "values": "as above"}, {"step": "RuO3* → RuO2* + O*", "values": "as above"}, {"step": "RuO2* → RuO* + O*", "values": "as above"}, {"step": "RuO* → Ru(s) + O*, as at a kink, with no saddle by assumption", "values": "as above"}]}, "by_thermodynamics": {"about": "Each reactant's most favourable overall reaction by itself or with the film, whatever its rate, among the calculated solids and this network's gases, by rev-vdW-DF2's free energy at 300 °C.", "RuO4": {"reaction": "Ru(s) + RuO4(g) → 2 RuO2(s)", "electronic energy, and free energy at 200, 300 and 400 °C with each gas at 1 bar, in eV": {"rev-vdW-DF2": [-3.74, -2.61, -2.39, -2.17], "r²SCAN+rVV10": [-4.71, -3.58, -3.36, -3.14], "optB88-vdW": [-4.13, -3.0, -2.77, -2.55], "RPBE": [-1.54, -0.41, -0.18, 0.04]}, "agreement": "The functionals agree on the sign at 300 °C, where they differ by up to 3.18 eV, or 146% of its mean size."}, "NH3": {"reaction": "NH3(g) → 3/2 H2(g) + 1/2 N2(g)", "electronic energy, and free energy at 200, 300 and 400 °C with each gas at 1 bar, in eV": {"rev-vdW-DF2": [0.84, -0.01, -0.12, -0.24], "r²SCAN+rVV10": [0.99, 0.14, 0.03, -0.09], "optB88-vdW": [0.77, -0.08, -0.19, -0.31], "RPBE": [0.8, -0.05, -0.16, -0.28]}, "agreement": "The functionals disagree on the sign at 300 °C, where they differ by up to 0.22 eV, or 176% of its mean size."}, "H2": "none"}, "decomposition_in_the_gas": {"method": "Single points in Gaussian bases in our DFT code, on PBE0-D3(BJ) structures, for the single steps that a search with the learned potential OrbMol-v2 found likeliest. Saddles have transition-state theory's rates, and bonds that break without one a ceiling, from rejoining at every collision. The rates are for 10 Pa of the vapour in 100 Pa of N2, and are forward ones alone, so less is lost where the products rejoin. Surfaces, chains and routes of several steps aren't counted, and can be far faster. Against 5 measured rates of silanes' and aluminium alkyls' eliminations at high pressure, the rates were off by a mean factor of 18.1 in ωB97M-V, 19.8 in PBE0-D3(BJ) and 86.0 in r²SCAN-D4. As free-energy barriers, in ωB97M-V, 8 differences between them of over 0.2 eV (0.68 on average) were 29% off, and 100% had the right sign. So ωB97M-V missed our pass mark (tenfold, with differences under 50% off and 85% right in sign). No transition metal's rate was checked, nor the slowing at low pressure. These rates aren't in the simulation.", "RuO4": {"fastest_at_400_°C": "RuO4 → RuO3 + O", "doubts": ["Some of these results are doubtful; see the notes after them."], "log10 of a ceiling on the calculated channels' forward rate per second at 200, 300 and 400 °C": {"ωB97M-V": [-20.2, -14.3, -10.3], "PBE0-D3(BJ)": [-25.2, -18.4, -13.7], "r²SCAN-D4": [-33.4, -25.1, -19.3], "ωB97M(2)": [-27.5, -20.3, -15.3], "CCSD(T)": [-25.0, -18.2, -13.6]}, "notes_on_the_results": {"doubts": ["The total lacks RuO4 → RuO2 + O2, which has no rate but may be faster."]}}, "NH3": {"fastest_at_400_°C": "NH3 → NH2 + H", "log10 of a ceiling on the calculated channels' forward rate per second at 200, 300 and 400 °C": {"ωB97M-V": [-38.2, -29.6, -23.6], "PBE0-D3(BJ)": [-36.8, -28.6, -22.7], "r²SCAN-D4": [-36.3, -28.1, -22.3], "ωB97M(2)": [-38.4, -29.8, -23.8], "CCSD(T)": [-37.9, -29.4, -23.5]}}, "H2": {"fastest_at_400_°C": "H2 → 2 H", "log10 of a ceiling on the calculated channels' forward rate per second at 200, 300 and 400 °C": {"ωB97M-V": [-39.8, -31.6, -25.8], "PBE0-D3(BJ)": [-38.0, -30.1, -24.5], "r²SCAN-D4": [-39.4, -31.3, -25.6], "ωB97M(2)": [-39.8, -31.6, -25.8], "CCSD(T)": [-40.2, -31.9, -26.1]}}}}, "simulated_growth": {"about": "Simulated every 25 °C. Growth is the metal's atoms a nm² in the last cycle, and counts from 0.15. It's unlimited, as in chemical vapour deposition, if it's over 30 or if a dose of the precursor by itself still deposits over a quarter as much after 200 to 1,900 s of it, on the shared steps, which lack any traps or routes that this cycle's add. That deposit may then still be changing, by tenfold or more. What one reactant deposits otherwise is named at about that share, and etching is a net loss of the metal. Such rates assume an endless supply of gas. Self-limited growth needn't be saturated, since the cycle may clear the residues that stop a reactant by itself. A window is where growth is self-limited, the metal's share of the deposit is within 9 at.% of the film's, the precursor doesn't go on depositing with its residues, and no foreign solid is named. One is named only if it's favoured at the end of every dose (in unlimited growth, of the precursor's), among the elements and the incomplete set of compounds, nearly all binary, that were calculated. The face also has to hold over one atom a nm² of each of its foreign elements, even if only in whole ligands, so a solid may be favoured within a window too. Of several, the one that gains most for each of its atoms is named, though another may be more stable. All four functionals put every checked deposition from a halide, a carbonyl or RuO4 too far uphill, by about half of its enthalpy's mean size, so a lack of growth, or etching, may be false even where they agree.", "doubt": "RuO3 leaves as fast as its vapour pressure in the model allows at 425 to 650 °C in rev-vdW-DF2; 625 to 650 °C in r²SCAN+rVV10; 450 to 650 °C in optB88-vdW. That rate is an upper bound, and the pressure can be several powers of ten off, so any etching, onset or end of growth there is unsure.", "rev-vdW-DF2": {"outcomes": {"50 °C": "no growth of Ru", "75 to 125 °C": "no growth of Ru, with solid RuO2 favoured", "150 to 650 °C": "self-limited growth"}, "°C": [100, 150, 200, 250, 300, 350, 400], "Ru in a cycle": [0.055, 0.45, 2.1, 2.5, 2.6, 2.7, 2.9], "Ru from the precursor alone": [0.013, 0, 0, 0, 0, 0, 0], "at_125_°C_where_the_cycles_give_no_growth": {"left_on_each_nm2": {"O*": 14, "N*": 4.4, "NH*": 4.1, "H*": 2.9}, "most_limiting_step": "H* + O* → OH*, in the dose and purge of H2. Its barrier on the bare face is 1.64 eV. Made ten times faster both ways, it raises the growth a few cycles later from 0.083 to 0.62, the most of 8 tried that pile up no residue. Over the last 20 of 200 more cycles the mean growth is 0.62 with that haste, and 0.083 without."}}, "r²SCAN+rVV10": {"outcomes": {"50 °C": "no growth of Ru, with solid RuO2 favoured", "75 °C": "no growth of Ru", "100 to 600 °C": "self-limited growth", "625 °C": "self-limited growth; the precursor by itself deposits more if its residues can form RuO2", "650 °C": "unlimited growth, with solid RuO2 favoured; the precursor by itself deposits more if its residues can form RuO2"}, "°C": [100, 150, 200, 250, 300, 350, 400], "Ru in a cycle": [0.64, 0.41, 1.5, 2.6, 2.6, 3.0, 3.2], "Ru from the precursor alone": [0, 0.0074, 0.016, 0.0093, 0, 0, 0], "at_75_°C_where_the_cycles_give_no_growth": {"left_on_each_nm2": {"H*": 13, "NH*": 7.5, "RuO4*": 2.8, "RuO3*": 1.9}, "most_limiting_step": "RuO4* + H* → RuO3(OH)*, in the dose and purge of H2. Its barrier on the bare face is 0.84 eV. Made ten times faster both ways, it raises the growth a few cycles later from 0.12 to 0.24, the most of 7 tried that pile up no residue. Over the last 20 of 200 more cycles the mean growth is 0.24 with that haste, and 0.12 without."}}, "optB88-vdW": {"outcomes": {"50 to 125 °C": "no growth of Ru, with solid RuO2 favoured", "150 °C": "self-limited growth, with solid RuO2 favoured", "175 to 625 °C": "self-limited growth", "650 °C": "self-limited growth; the precursor by itself deposits more if its residues can form RuO2"}, "°C": [100, 150, 200, 250, 300, 350, 400], "Ru in a cycle": [0.032, 0.3, 1.8, 2.5, 2.5, 2.6, 2.7], "Ru from the precursor alone": [0.0052, 0, 0, 0, 0, 0, 0], "at_125_°C_where_the_cycles_give_no_growth": {"left_on_each_nm2": {"O*": 14, "NH*": 5.4, "N*": 3.2, "H*": 0.44}, "most_limiting_step": "H* + O* → OH*, in the dose and purge of H2. Its barrier on the bare face is 1.64 eV. Made ten times faster both ways, it raises the growth a few cycles later from 0.06 to 0.41, the most of 9 tried that pile up no residue. Over the last 20 of 200 more cycles the mean growth is 0.41 with that haste, and 0.06 without."}}, "RPBE": {"outcomes": {"50 to 150 °C": "no growth of Ru", "175 to 375 °C": "self-limited growth", "400 °C": "no growth of Ru", "425 to 650 °C": "etching"}, "°C": [100, 150, 200, 250, 300, 350, 400], "Ru in a cycle": [0, 0.042, 0.83, 1.8, 1.8, 0.73, 0.12], "Ru from the precursor alone": [0, 0, 0, 0, 0, -0.19, -1.5], "at_150_°C_where_the_cycles_give_no_growth": {"left_on_each_nm2": {"O*": 12, "N*": 4.4}, "most_limiting_step": "H* + O* → OH*, in the dose and purge of H2. Its barrier on the bare face is 1.62 eV. Made ten times faster both ways, it raises the growth a few cycles later from 0.042 to 0.57, the most of 11 tried that pile up no residue. Over the last 20 of 200 more cycles the mean growth is 0.57 with that haste, and 0.042 without."}}, "rev-vdW-DF2, if every adsorbate crowds every other": {"50 to 225 °C": "no growth of Ru, with solid RuO2 favoured", "250 to 650 °C": "self-limited growth"}}, "one_simulated_cycle": {"about": "Cycle 5 of rev-vdW-DF2's simulation at 275 °C, on each nm². Only the largest amounts are given.", "doses": [{"dose": "RuO4", "gases_given_off_less_taken_up": {"RuO4(g)": -2.5}, "left_after_its_purge": {"O*": 14, "N*": 7.3}}, {"dose": "NH3", "gases_given_off_less_taken_up": {"NH3(g)": -0.62, "H2(g)": 0.53, "H2O(g)": 0.4, "N2(g)": 0.0075}, "left_after_its_purge": {"O*": 13, "N*": 7.9}}, {"dose": "H2", "gases_given_off_less_taken_up": {"H2(g)": -10, "H2O(g)": 9.6, "NH3(g)": 0.61}, "left_after_its_purge": {"N*": 7.3, "O*": 3.8}}]}, "simulated_window_up_to_400_°C": {"rev-vdW-DF2": "150 to 400 °C", "r²SCAN+rVV10": "100 to 400 °C", "optB88-vdW": "175 to 400 °C", "RPBE": "175 to 375 °C", "agreement": "All have one, and share 175 to 375 °C.", "rev-vdW-DF2, if every adsorbate crowds every other": "250 to 400 °C", "caveat": "Within rev-vdW-DF2's window, a long dose of the precursor by itself favours solid RuO2. It might go on decomposing on that solid, which the model can't show, so a real window may end far lower.", "solids_within_a_cycle": "At 275 °C rev-vdW-DF2 favours solid RuO2 after RuO4, by 0.18 eV an atom; and RuO2 after NH3, by 0.03 eV an atom. The model keeps such atoms on top, for another dose to remove, so a real film may be less pure, or that solid.", "self-limited growth, without the window's other conditions": {"rev-vdW-DF2": "150 to 400 °C", "r²SCAN+rVV10": "100 to 400 °C", "optB88-vdW": "150 to 400 °C", "RPBE": "175 to 375 °C"}}}